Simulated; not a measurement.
{"formula": "Pu4PI5", "space_group": "C2/m", "property": "altermagnetism and spin splitting", "method": {"name": "r²SCAN+U (U = 1 eV on Pu)", "program": "dft", "known_error": "Its classing of a given order agreed with a second analysis for all 137 antiferromagnets in our tests, so it is as sure as the calculated order and structure."}, "notes": ["These values belong to the calculated collinear order, which may well not be the real one, and another order would have others.", "The values leave out spin–orbit coupling.", "The remaining notes are on the crystal's structure and ground state.", "The moments on plutonium are the spins alone, without the orbital moment, which opposes the spin and is usually as large or larger. The real moments on plutonium, and their order, may be quite different, and in many such metals they vanish. With five 5f electrons plutonium's real moment is about 1 μB at most, and with six it is zero, so a larger spin here doesn't mean a larger real moment.", "r²SCAN+U can choose the wrong magnetic order, or give one to a crystal that really has none."], "caution": "The crystal's structure or ground state is in some doubt; see the notes after the results.", "values": {"is_altermagnet": false, "largest_spin_moment_within_a_sphere_μB": 5.35}, "structure": {"cell": {"a": 19.465, "b": 4.345, "c": 8.908, "beta": 103.02}, "sites": [["Pu", "4i", 0.1507, 0, 0.074], ["Pu", "4i", 0.4998, 0, 0.2143], ["P", "2a", 0, 0, 0], ["I", "2c", 0, 0, 0.5], ["I", "4i", 0.3288, 0, 0.182], ["I", "4i", 0.3328, 0, 0.6574]], "relaxed_in": "r²SCAN+U (U = 1 eV on Pu)", "starting_structure": "a calculated one from the Alexandria database"}, "ground_state": {"method": "r²SCAN+U", "program": "dft", "energy_above_hull_meV_per_atom": 0, "magnetic_order": "antiferromagnetic"}, "notes_on_the_results": {"notes": ["In the calculated order, spins are parallel out to 4.87 Å, and opposed in all of the Pu2–Pu2 pairs at 5.09 Å and in none of the Pu1–Pu1 pairs at 5.72 Å. An element's sites are numbered as they come in the structure. The real crystal's pattern can be another.", "It isn't an altermagnet, since a translation takes one spin's atoms to the other's, which makes the two spins' bands the same at every k-point. None of the orders that were searched is one.", "The remaining notes are on the crystal's structure and ground state.", "By learned potentials' estimate, a mixture with Pu₃PI₃ (structure by analogy, space group I4_132), which is not calculated here, lies about 6 meV per atom below the lowest calculated mixture of competing phases. That is too little for an estimate to count, so the energy above the hull may be too low. The estimate rests on a structure that a learned potential relaxed, and DFT didn't.", "The lowest calculated mixture of competing phases rests on the fitted energy of Pu, with which that metal's compounds can be off by 1 eV for each of its atoms. Alloys and other metal-rich compounds of Pu are left out in r²SCAN+U, and one of them might lower the mixture.", "The crystal comes out as a metal with its U, which suits insulators: a U favours moments, and an order of charges or orbitals that would open a gap can be missed.", "Spin–orbit coupling takes the ground state's density of states at the Fermi level from 0.87 to 1.06 per eV per atom. So large a change may come from a sharp peak, and is then unreliable."]}}